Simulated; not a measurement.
{"formula": "Sr2FeRuO6", "space_group": "C2/m", "property": "infrared spectrum", "method": {"name": "r²SCAN+U (U = 2.5 eV on Fe), from the harmonic vibrations at Γ and the Born charges, with those charges from Berry phases, and with the electronic permittivity in HSE06", "program": "dft", "known_error": "In our tests of r²SCAN on 200 measured infrared and Raman lines of 41 crystals, half of the frequencies were within 1.6% and nine in ten within 7%, soft ones worst, but no intensity was compared with a measurement; none of those tests was on a magnet."}, "notes": ["In our tests HSE06's electronic permittivity was 5% below the measured one in MnO, and 7 to 25% below PBEsol+U's in four oxides.", "By symmetry, the optical modes are 7Ag + 5Bg, seen in Raman spectra alone; and 6Au + 9Bu, seen in infrared spectra alone.", "Only a few kinds of bond are examined in naming a mode's motion, so it may also stretch others.", "The magnetic order has less symmetry than the atoms, and the modes are averaged over its domains, so any splitting that it causes is left out.", "The lines are at their harmonic, transverse frequencies. Stability away from Γ wasn't calculated. Intensities are areas, averaged over directions and for a mole of the formula as it's written. A relative one has the largest as 100, and is null where symmetry forbids the line. Brackets give the direction of the field that is absorbed. Only the main shares of the kinetic energy are given.", "The remaining notes are on the crystal's structure and ground state.", "r²SCAN+U can choose the wrong magnetic order, or give one to a crystal that really has none."], "caution": "Some of these results are doubtful; see the notes after them.", "structure": {"cell": {"a": 9.604, "b": 5.537, "c": 5.577, "beta": 125.46}, "sites": [["Sr", "4i", 0.2498, 0, 0.7485], ["Fe", "2a", 0, 0, 0], ["Ru", "2d", 0, 0.5, 0.5], ["O", "4i", 0.2532, 0, 0.2094], ["O", "8j", 0.0226, 0.2526, 0.2765]], "relaxed_in": "r²SCAN+U (U = 2.5 eV on Fe)", "starting_structure": "a calculated one from the Alexandria database"}, "values": {"infrared_active_lines": 15, "strongest_line_cm-1": 236, "its_intensity_km_per_mol": 2480, "total_intensity_km_per_mol": 15992, "highest_polar_longitudinal_frequency_cm-1": 759, "lines": [{"frequency_cm-1": 57, "symmetry": "Bg", "relative_intensity": null, "raman_active": true, "kinetic_energy": "O 99%"}, {"frequency_cm-1": 63, "symmetry": "Bg", "relative_intensity": null, "raman_active": true, "kinetic_energy": "O 100%"}, {"frequency_cm-1": 137, "symmetry": "Ag", "relative_intensity": null, "raman_active": true, "kinetic_energy": "Sr 57%, O 43%"}, {"frequency_cm-1": 138, "symmetry": "Bg", "relative_intensity": null, "raman_active": true, "kinetic_energy": "Sr 98%"}, {"frequency_cm-1": 140, "symmetry": "Ag", "relative_intensity": null, "raman_active": true, "kinetic_energy": "Sr 100%"}, {"frequency_cm-1": 142, "symmetry": "Au (∥ b)", "relative_intensity": 18, "raman_active": false, "kinetic_energy": "Sr 58%, O 23%, Ru 15%"}, {"frequency_cm-1": 146, "symmetry": "Bu (⊥ b)", "relative_intensity": 13, "raman_active": false, "kinetic_energy": "Sr 59%, O 19%, Ru 17%"}, {"frequency_cm-1": 161, "symmetry": "Bu (⊥ b)", "relative_intensity": 7, "raman_active": false, "kinetic_energy": "Sr 59%, Ru 19%"}, {"frequency_cm-1": 165, "symmetry": "Ag", "relative_intensity": null, "raman_active": true, "kinetic_energy": "O 56%, Sr 44%"}, {"frequency_cm-1": 230, "symmetry": "Au (∥ b)", "relative_intensity": 87, "raman_active": false, "kinetic_energy": "Fe 60%, O 38%"}, {"frequency_cm-1": 233, "symmetry": "Bu (⊥ b)", "relative_intensity": 100, "raman_active": false, "kinetic_energy": "Fe 59%, O 39%", "motion": "stretches Fe–O"}, {"frequency_cm-1": 236, "symmetry": "Bu (⊥ b)", "relative_intensity": 100, "raman_active": false, "kinetic_energy": "Fe 61%, O 38%", "motion": "stretches Fe–O"}, {"frequency_cm-1": 260, "symmetry": "Au (∥ b)", "relative_intensity": 4, "raman_active": false, "kinetic_energy": "O 97%"}, {"frequency_cm-1": 274, "symmetry": "Au (∥ b)", "relative_intensity": 3, "raman_active": false, "kinetic_energy": "O 99%"}, {"frequency_cm-1": 298, "symmetry": "Bu (⊥ b)", "relative_intensity": 1, "raman_active": false, "kinetic_energy": "O 96%"}, {"frequency_cm-1": 350, "symmetry": "Au (∥ b)", "relative_intensity": 12, "raman_active": false, "kinetic_energy": "Ru 53%, O 28%, Fe 19%"}, {"frequency_cm-1": 354, "symmetry": "Bu (⊥ b)", "relative_intensity": 15, "raman_active": false, "kinetic_energy": "Ru 52%, O 29%, Fe 19%"}, {"frequency_cm-1": 359, "symmetry": "Bu (⊥ b)", "relative_intensity": 21, "raman_active": false, "kinetic_energy": "Ru 48%, O 34%, Fe 17%"}, {"frequency_cm-1": 392, "symmetry": "Bg", "relative_intensity": null, "raman_active": true, "kinetic_energy": "O 100%"}, {"frequency_cm-1": 400, "symmetry": "Ag", "relative_intensity": null, "raman_active": true, "kinetic_energy": "O 100%"}, {"frequency_cm-1": 409, "symmetry": "Ag", "relative_intensity": null, "raman_active": true, "kinetic_energy": "O 100%"}, {"frequency_cm-1": 531, "symmetry": "Bg", "relative_intensity": null, "raman_active": true, "kinetic_energy": "O 100%", "motion": "stretches Ru–O and Fe–O"}, {"frequency_cm-1": 534, "symmetry": "Ag", "relative_intensity": null, "raman_active": true, "kinetic_energy": "O 100%", "motion": "stretches Ru–O and Fe–O"}, {"frequency_cm-1": 560, "symmetry": "Au (∥ b)", "relative_intensity": 90, "raman_active": false, "kinetic_energy": "O 93%", "motion": "stretches Ru–O and Fe–O"}, {"frequency_cm-1": 566, "symmetry": "Bu (⊥ b)", "relative_intensity": 89, "raman_active": false, "kinetic_energy": "O 94%", "motion": "stretches Ru–O and Fe–O"}, {"frequency_cm-1": 574, "symmetry": "Bu (⊥ b)", "relative_intensity": 84, "raman_active": false, "kinetic_energy": "O 94%", "motion": "stretches Ru–O and Fe–O"}, {"frequency_cm-1": 769, "symmetry": "Ag", "relative_intensity": null, "raman_active": true, "kinetic_energy": "O 100%", "motion": "stretches Ru–O and Fe–O"}]}, "ground_state": {"method": "r²SCAN+U", "program": "dft", "energy_above_hull_meV_per_atom": 0, "magnetic_order": "antiferromagnetic"}, "notes_on_the_results": {"notes": ["The second strongest line, at 233 cm⁻¹, is 100% as strong as the strongest, so a small error could make them change places.", "The Born charges, as means over directions and each element's atoms, are 2.51 for Sr, 5.92 for Fe, 6.75 for Ru and −2.95 for O. A line's dipole needn't follow from the mean Born charges, since their principal values run from −5.23 to −1.78 for O.", "The remaining notes are on the crystal's structure and ground state.", "In its magnetic order, a distortion strains the crystal by up to 0.2% and shifts atoms by up to 0.06 Å, which is averaged out in the structure that is given.", "The crystal has moments on Ru, which has no U, and in our tests on such compounds the gap in r²SCAN+U was typically a third of HSE06's.", "The ground state leaves out spin–orbit coupling, which is strong on Ru, and can change or remove the moments, and with them the order and any gap."]}, "run_times": {"this_property": ["r²SCAN+U finite-difference Γ-point phonons with their ground state (20 atoms, 108 k-points, spin-polarised): 29 min on 16 vCPUs (AMD EPYC).", "r²SCAN+U single point with Berry-phase polarisation, 61 runs (20 atoms, 196 k-points, spin-polarised): 36 to 67 s each on 16 vCPUs, summing to 49 min.", "HSE06 single point (20 atoms, 32 k-points, spin-polarised): 87 s on 16 vCPUs (AMD EPYC).", "HSE06 DFPT permittivity and Born charges with their ground state (20 atoms, 32 k-points, further k-points of its own for the field's response, spin-polarised): 13 min on 32 vCPUs (AMD EPYC).", "Together these used 28 vCPU-hours."]}}